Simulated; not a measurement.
{"material": "amorphous SiO₂/largely crystalline HfO₂ with an oxide layer of Li", "family": "dipole layers between amorphous silica and largely crystalline hafnia", "design": {"dopant": "Li", "codopant": null, "share": 50}, "added_cations_1e14_per_cm2": {"Li": 7.26}, "method": "Learned potentials made this structure. NEP89 quenched the two films, and PET-MAD relaxed them, and then, with every mass set to 25 u, melted the middle of the stack at 5000 K, held it at 3200 K for 4.5 ps, cooled it to 1400 K in 9 ps and then to 100 K, and relaxed it. r²SCAN at 500 eV (PAW, Γ point, dipole correction) then relaxed it for up to 12 steps, towards 0.12 eV/Å. Atoms tagged 0 stayed where the potentials put them, and those tagged 2 moved as one body. The undoped stacks' and crystalline oxides' values were calculated beforehand in the DFT code, with the same PAW files. A threshold shift is the vacuum step of a blank, which is the same stack with a layer of HfO₂, less this stack's.", "check_against_measurements": "This method missed its check: for six elements, differences between mean shifts were 0.32 V off, where 0.25 was allowed and predicting no change gives 0.44. That supports a large change's direction, and not its size. The other quantities are unchecked. No measured shift was compared for Li.", "limits": "There is no silicon channel, gate metal or fixed charge, and the layer was put at the interface by hand. The potentials have no explicit long-range electrostatics. PET-MAD's energies favour large dipoles more than r²SCAN's do, so it probably exaggerates differences between layers. The slab's free faces can set its gap. The melt's height is fixed by an assumed volume for each oxide, which the added thickness mostly repeats.", "note": "This is one small glass. Its step scatters from glass to glass by 0.6 to 1.2 V, depending on the layer, so only the mean of many is a prediction. A state's shares are as the DFT code divides it among the atoms, and another division would give other shares.", "zero_of_the_shifts": "The blank only adds HfO₂ to HfO₂, which should shift nothing, yet its vacuum step lies 0.26 ± 0.05 V from that of the stack with no layer, for an unknown cause. So the zero of these shifts is unsure by about that much, and those from the blank were mostly more negative than the measured ones.", "threshold_shift_of_all_cells_V": {"mean": -0.852, "standard_error": 0.079, "cells": 126, "mean_from_the_stack_with_no_layer": -0.586}, "r2SCAN": {"vacuum_step_hafnia_less_silica_eV": -2.217, "slab_gap_eV": 2.983, "highest_filled_state_shares": {"Si": 0.04, "O": 0.93, "Hf": 0.0, "Li": 0.03}, "lowest_empty_state_shares": {"Si": 0.0, "O": 0.4, "Hf": 0.6, "Li": 0.0}, "threshold_shift_V": 0.977, "largest_force_left_eV_per_angstrom": 0.117, "dopants": {"Li": {"effective_coordination_number": 3.05, "oxygen_bond_angstrom": 1.938, "share_of_its_oxygens_on_Si": 0.94, "share_of_its_oxygens_on_Hf": 0.29}}, "Si_O_Si_bridges": 41, "oxygens_on_one_Si": 14, "O_O_bonds": 0}, "structure_from_the_learned_potentials": {"cell_angstrom": [10.5, 10.5, 27.0], "elements": "Si Si O O O O Si Si O Si Si Si O O Si O O O O O Si Si Si O Si Si O O Si Si O Si O O O O O Si Si O O O O O O O O O O O Si O Si O O O Si O O O Si O O O O O O O O Si Si O O O O O Hf Hf Hf O O O Hf O O O O O Hf O Hf O Hf O O O O Hf O O Hf O Hf Hf Hf O O Hf Hf O Hf O O O O O Hf O O O O O Hf Hf Hf O Hf O Hf O O O O O O Hf O O O O O Hf O Hf Li Li O Li O Li Li O Li O Li Li", "tags": "111011101000100000101010100111110001000011100110010010100101111001100101112111111212122221212121122212221112112222121112212121122211112222221121111111111111", "positions_angstrom": [[2.453, 9.051, 12.812], [7.859, 1.239, 9.044], [1.858, 5.681, 9.464], [2.651, 1.291, 7.102], [2.134, 9.896, 14.181], [9.596, 9.573, 11.534], [5.058, 7.958, 12.106], [8.625, 1.405, 5.993], [6.508, 8.332, 12.747], [2.862, 2.906, 7.033], [1.826, 6.92, 8.385], [10.411, 3.842, 5.943], [5.01, 6.359, 12.159], [6.499, 3.457, 7.266], [7.624, 4.631, 7.31], [4.256, 3.054, 6.111], [7.015, 5.874, 6.486], [8.949, 10.359, 5.57], [6.362, 0.263, 15.014], [7.37, 8.236, 5.444], [9.281, 0.666, 11.69], [3.783, 0.12, 7.14], [2.654, 4.301, 9.827], [3.461, 9.398, 6.108], [7.687, 7.58, 13.579], [7.291, 8.768, 8.651], [8.755, 1.414, 7.636], [6.284, 4.067, 11.755], [6.731, 1.23, 13.694], [9.084, 8.1, 10.996], [7.254, 2.616, 14.422], [2.483, 4.173, 13.75], [2.096, 7.242, 5.239], [6.136, 8.044, 7.76], [7.091, 1.838, 5.506], [4.14, 4.671, 10.375], [9.135, 4.276, 6.856], [0.604, 6.722, 5.727], [6.324, 7.329, 6.297], [3.176, 3.6, 8.491], [1.49, 7.816, 12.576], [2.627, 9.865, 11.306], [6.834, 2.324, 9.607], [7.843, 4.937, 8.874], [9.776, 2.42, 5.361], [7.68, 8.175, 10.113], [8.01, 0.797, 12.717], [1.421, 3.504, 6.526], [3.222, 7.095, 7.562], [10.098, 7.189, 10.212], [3.409, 7.758, 6.084], [8.639, 8.682, 7.691], [4.88, 4.802, 11.833], [4.869, 7.239, 5.575], [2.03, 8.201, 9.415], [10.0, 7.893, 5.462], [8.78, 8.806, 6.043], [4.623, 8.417, 10.568], [7.026, 10.352, 8.898], [9.649, 4.055, 11.129], [0.381, 3.248, 11.695], [3.784, 4.132, 12.806], [1.045, 4.008, 13.01], [5.224, 0.85, 6.915], [3.758, 9.966, 8.601], [0.01, 1.68, 12.119], [1.703, 3.315, 10.66], [0.204, 5.249, 5.106], [0.657, 6.54, 7.344], [3.28, 9.173, 9.966], [5.748, 2.313, 6.394], [9.008, 1.128, 10.169], [2.73, 2.88, 14.696], [6.18, 2.418, 18.05], [7.9, 2.578, 21.889], [4.0, 8.606, 13.111], [7.323, 5.974, 16.341], [4.907, 4.306, 17.836], [4.764, 7.834, 17.686], [3.382, 7.905, 16.167], [0.83, 0.821, 16.268], [2.65, 6.083, 21.882], [10.21, 7.887, 17.81], [10.342, 2.581, 21.831], [8.471, 0.893, 16.338], [7.902, 6.077, 21.884], [2.643, 9.582, 21.886], [10.295, 7.834, 19.875], [9.046, 7.83, 21.461], [7.355, 6.143, 14.295], [6.46, 9.578, 20.361], [0.913, 2.528, 18.258], [9.047, 0.827, 21.463], [0.948, 6.136, 18.22], [7.573, 4.325, 20.072], [6.276, 7.787, 16.362], [8.906, 9.389, 17.679], [3.794, 0.83, 21.461], [5.046, 0.828, 19.877], [7.575, 0.826, 20.075], [2.077, 2.408, 16.512], [5.046, 7.828, 19.874], [3.794, 7.831, 21.458], [3.796, 4.33, 21.463], [9.965, 0.81, 17.76], [3.619, 9.548, 18.01], [1.132, 4.303, 16.422], [1.21, 6.083, 20.355], [7.426, 9.59, 16.208], [6.184, 6.029, 18.241], [6.46, 6.077, 20.36], [7.574, 7.83, 20.073], [5.046, 4.329, 19.878], [10.297, 0.83, 19.876], [0.943, 9.597, 18.187], [10.343, 6.082, 21.828], [2.107, 6.249, 16.339], [8.302, 8.498, 14.781], [3.635, 2.724, 17.791], [2.324, 7.834, 20.067], [2.325, 0.833, 20.07], [3.473, 0.776, 16.178], [6.459, 2.576, 20.361], [7.563, 2.709, 16.425], [1.207, 9.583, 20.356], [8.969, 2.659, 17.999], [4.675, 0.756, 17.818], [10.338, 9.583, 21.831], [1.21, 2.582, 20.358], [2.649, 2.582, 21.887], [8.699, 4.344, 16.17], [8.836, 7.296, 12.455], [8.927, 6.333, 17.563], [6.088, 4.35, 16.244], [5.085, 9.578, 21.829], [9.047, 4.327, 21.459], [5.091, 2.578, 21.835], [5.092, 6.082, 21.834], [7.895, 9.579, 21.894], [2.325, 4.332, 20.072], [3.689, 5.883, 17.594], [10.102, 4.37, 17.728], [10.296, 4.328, 19.873], [2.2, 9.617, 16.207], [7.921, 3.766, 10.495], [0.115, 6.95, 13.278], [2.479, 5.58, 14.547], [3.827, 1.266, 13.952], [5.392, 1.37, 12.862], [6.02, 3.972, 9.238], [5.92, 2.146, 11.271], [0.819, 7.85, 16.116], [9.461, 5.472, 9.767], [6.152, 9.8, 17.98], [1.244, 7.204, 10.899], [7.294, 4.274, 13.38]]}, "structure_after_r2SCAN": {"cell_angstrom": [10.5, 10.5, 27.0], "elements": "Si Si O O O O Si Si O Si Si Si O O Si O O O O O Si Si Si O Si Si O O Si Si O Si O O O O O Si Si O O O O O O O O O O O Si O Si O O O Si O O O Si O O O O O O O O Si Si O O O O O Hf Hf Hf O O O Hf O O O O O Hf O Hf O Hf O O O O Hf O O Hf O Hf Hf Hf O O Hf Hf O Hf O O O O O Hf O O O O O Hf Hf Hf O Hf O Hf O O O O O O Hf O O O O O Hf O Hf Li Li O Li O Li Li O Li O Li Li", "tags": "111011101000100000101010100111110001000011100110010010100101111001100101112111111212122221212121122212221112112222121112212121122211112222221121111111111111", "positions_angstrom": [[2.479, 9.047, 12.73], [7.849, 1.241, 9.021], [1.836, 5.679, 9.457], [2.651, 1.291, 7.102], [2.147, 9.945, 14.047], [9.673, 9.602, 11.444], [5.085, 7.964, 12.061], [8.625, 1.405, 5.993], [6.533, 8.388, 12.678], [2.862, 2.906, 7.033], [1.826, 6.92, 8.385], [10.411, 3.842, 5.943], [5.081, 6.366, 12.165], [6.499, 3.457, 7.266], [7.624, 4.631, 7.31], [4.256, 3.054, 6.111], [7.015, 5.874, 6.486], [8.949, 10.359, 5.57], [6.328, 0.388, 14.99], [7.37, 8.236, 5.444], [9.309, 0.681, 11.652], [3.783, 0.12, 7.14], [2.665, 4.325, 9.805], [3.461, 9.398, 6.108], [7.724, 7.615, 13.457], [7.291, 8.768, 8.651], [8.755, 1.414, 7.636], [6.307, 4.078, 11.619], [6.733, 1.247, 13.578], [9.146, 8.135, 10.911], [7.273, 2.665, 14.218], [2.532, 4.18, 13.603], [2.096, 7.242, 5.239], [6.136, 8.044, 7.76], [7.091, 1.838, 5.506], [4.151, 4.787, 10.292], [9.135, 4.276, 6.856], [0.604, 6.722, 5.727], [6.324, 7.329, 6.297], [3.176, 3.6, 8.491], [1.533, 7.794, 12.518], [2.658, 9.879, 11.264], [6.814, 2.326, 9.555], [7.843, 4.937, 8.874], [9.776, 2.42, 5.361], [7.704, 8.179, 10.103], [8.041, 0.725, 12.694], [1.421, 3.504, 6.526], [3.222, 7.095, 7.562], [10.141, 7.212, 10.122], [3.409, 7.758, 6.084], [8.639, 8.682, 7.691], [4.921, 4.838, 11.732], [4.869, 7.239, 5.575], [2.044, 8.19, 9.418], [10.0, 7.893, 5.462], [8.78, 8.806, 6.043], [4.638, 8.39, 10.527], [7.026, 10.352, 8.898], [9.65, 4.086, 11.081], [0.386, 3.287, 11.643], [3.824, 4.102, 12.656], [1.058, 4.106, 12.923], [5.224, 0.85, 6.915], [3.758, 9.966, 8.601], [0.012, 1.727, 12.095], [1.725, 3.32, 10.635], [0.204, 5.249, 5.106], [0.657, 6.54, 7.344], [3.296, 9.157, 9.936], [5.748, 2.313, 6.394], [8.995, 1.175, 10.155], [2.739, 2.846, 14.49], [6.213, 2.46, 17.856], [7.916, 2.607, 21.662], [4.021, 8.602, 13.065], [7.339, 5.996, 16.149], [4.926, 4.328, 17.619], [4.783, 7.856, 17.481], [3.39, 7.938, 15.997], [0.846, 0.851, 16.067], [2.666, 6.111, 21.655], [10.222, 7.909, 17.581], [10.358, 2.609, 21.604], [8.524, 0.922, 16.122], [7.918, 6.105, 21.656], [2.66, 9.61, 21.659], [10.312, 7.862, 19.648], [9.063, 7.858, 21.234], [7.391, 6.166, 14.127], [6.476, 9.606, 20.134], [0.931, 2.559, 18.043], [9.064, 0.856, 21.236], [0.97, 6.168, 18.004], [7.589, 4.353, 19.845], [6.29, 7.819, 16.167], [8.933, 9.428, 17.498], [3.81, 0.858, 21.234], [5.062, 0.856, 19.65], [7.591, 0.854, 19.848], [2.097, 2.422, 16.303], [5.062, 7.856, 19.647], [3.81, 7.859, 21.231], [3.812, 4.358, 21.236], [9.99, 0.851, 17.541], [3.666, 9.592, 17.821], [1.148, 4.327, 16.208], [1.226, 6.111, 20.128], [7.449, 9.627, 16.061], [6.211, 6.051, 18.026], [6.476, 6.105, 20.133], [7.59, 7.858, 19.846], [5.062, 4.357, 19.651], [10.313, 0.858, 19.648], [0.978, 9.605, 17.965], [10.359, 6.11, 21.601], [2.143, 6.276, 16.156], [8.344, 8.514, 14.67], [3.669, 2.751, 17.565], [2.34, 7.862, 19.84], [2.341, 0.861, 19.843], [3.477, 0.792, 15.989], [6.475, 2.604, 20.134], [7.584, 2.731, 16.214], [1.224, 9.611, 20.129], [8.989, 2.691, 17.784], [4.732, 0.788, 17.571], [10.354, 9.611, 21.604], [1.227, 2.61, 20.131], [2.665, 2.61, 21.66], [8.716, 4.37, 15.957], [8.893, 7.337, 12.365], [8.952, 6.357, 17.359], [6.11, 4.374, 16.033], [5.101, 9.606, 21.602], [9.063, 4.355, 21.232], [5.107, 2.606, 21.608], [5.109, 6.11, 21.607], [7.911, 9.607, 21.667], [2.341, 4.36, 19.845], [3.714, 5.912, 17.413], [10.118, 4.399, 17.499], [10.313, 4.356, 19.646], [2.209, 9.64, 16.051], [7.944, 3.754, 10.412], [0.125, 6.986, 13.21], [2.63, 5.564, 14.425], [3.788, 1.188, 13.754], [5.406, 1.323, 12.728], [6.023, 4.003, 9.213], [5.869, 2.166, 11.157], [0.827, 7.852, 15.892], [9.456, 5.492, 9.72], [6.192, 9.807, 17.812], [1.27, 7.146, 10.867], [7.368, 4.314, 13.188]]}, "run_times": ["melt and quench of 2 cells with the learned potential PET-MAD, 64 runs (156 atoms): 1,979 to 5,468 s each on 4 vCPUs (AMD EPYC, Intel Xeon).", "r²SCAN relaxation, 126 runs (156 atoms): 79 to 797 s each on 16 vCPUs (AMD EPYC, Intel Xeon).", "HSE06 single point, 4 runs (156 atoms): 360 to 636 s each on 16 vCPUs (AMD EPYC, Intel Xeon)."]}